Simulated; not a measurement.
{"formula": "AgSbF4", "space_group": "I4_1md", "property": "orbital make-up of the electronic states", "method": {"name": "r²SCAN, with Löwdin's projections of the states", "program": "our DFT code", "known_error": "In our tests on 61 crystals, our DFT code and VASP agreed within 0.05 eV on a centre and 1 point on a share nine times in ten, but another choice of orbitals often changes a share by 10 to 60% of itself, and typically moves a centre by 0.1 eV, or by 0.3 for an early metal's d and 0.7 for a metal's p."}, "notes": ["Our DFT code projects the states on free atoms' orbitals, made orthogonal by Löwdin's method, and our own script averages over energy, so counts and shares are approximate.", "A shell's centre is the mean energy of the middle 80% of its filled states, over all its element's atoms, and its marks are the means around their 10% and 90% points. Its count includes its share of the bonds, so a formally empty shell has one too.", "What a shell has below the lowest energy that is counted, as in the 2s bands of N, O and F, is left out, so its count can be short.", "Energies are from the valence-band top, and states are counted down to −12 eV, or −17 for Sb 5s. A shell may have gaps between its marks, so its centre is a mean and needn't be a level. Weight in a distant band can pull a mark far out, and the centre too.", "The shares of the highest filled and the lowest empty state are means over any states that are degenerate with them. Those within 0.3 eV can differ, since a flatter band nearby can outweigh that state.", "These states are calculated without spin–orbit coupling, which would split Sb 5p.", "The remaining notes are on the crystal's structure and ground state.", "r²SCAN puts Cu's and Ag's filled d levels too high, so such a compound's gap is typically 1 to 2 eV too narrow, and can close."], "caution": "Some of these results are doubtful; see the notes after them.", "structure": {"cell": {"a": 8.465, "c": 6.183}, "sites": [["Ag", "4a", 0, 0, 0], ["Sb", "4a", 0, 0, 0.4408], ["F", "8b", 0, 0.2385, 0.4941], ["F", "8b", 0, 0.3442, 0.928]], "relaxed_in": "r²SCAN", "starting_structure": "a calculated one from the Alexandria database"}, "values": {"filled_shells": {"Ag 4d": {"electrons_per_atom": 9.9, "centre_eV": -2.38, "lower_mark_eV": -3.8, "upper_mark_eV": -1.7}, "Sb 5s": {"electrons_per_atom": 1.5, "centre_eV": -6.9, "lower_mark_eV": -10.2, "upper_mark_eV": -0.9}, "Sb 5p": {"electrons_per_atom": 1.2, "centre_eV": -5.39, "lower_mark_eV": -6.9, "upper_mark_eV": -1.3}, "F 2p": {"electrons_per_atom": 5.6, "centre_eV": -4.8, "lower_mark_eV": -6.9, "upper_mark_eV": -3.3}}, "shares_within_0.3_eV_of_the_valence_band_top_percent": {"F 2p": 36, "Sb 5s": 25, "Ag 4d": 15, "Sb 5p": 15, "the rest": 10}, "shares_within_0.3_eV_of_the_conduction_band_bottom_percent": {"Sb 5p": 15, "F 2p": 14, "Sb 5s": 10, "Ag 4d": 1, "the rest": 60}, "shares_of_the_highest_filled_state_percent": {"F 2p": 38, "Sb 5s": 24, "Sb 5p": 15, "Ag 4d": 12, "the rest": 11}, "shares_of_the_lowest_empty_state_percent": {"Sb 5p": 14, "F 2p": 14, "Sb 5s": 10, "Ag 4d": 1, "the rest": 61}}, "ground_state": {"method": "r²SCAN", "program": "our DFT code", "energy_above_hull_meV_per_atom": 102, "magnetic_order": "none"}, "notes_on_the_results": {"notes": ["The rest of the states lies in shells that aren't named, such as most elements' outer s, or in no orbital, as between the atoms. At the conduction-band bottom it is so large that the named shells are a poor description. Most metals' empty p shells aren't projected on, so their neighbours' counts and shares take in part of that weight."]}, "run_times": {"this_property": ["Our DFT code, r²SCAN single point with density of states (12 atoms, 5×5×5 k-mesh, 11×11×11 k-mesh for the density of states): 25 s on 16 vCPUs (AMD EPYC)."]}}